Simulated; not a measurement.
{"formula": "Sr2Au5Ga4", "space_group": "Fmmm", "property": "Mössbauer parameters", "of": {"nucleus": "197Au"}, "method": {"name": "r²SCAN", "program": "dft", "known_error": "Those of linear gold(I) were 11 to 38% too small, and those of square-planar gold(III) up to 1.9 mm/s off, most of all where the measured one is near zero."}, "notes": ["Spin–orbit coupling is left out, which can move the gradients at and beside Au. In our tests it moved some heavy elements' by next to nothing, and Bi's in Bi₂Se₃ by over half.", "The line was fitted to shifts from −1.47 to +2.45 mm/s, so one outside that range may be further off."], "caution": "Some of these results are doubtful; see the notes after them.", "structure": {"cell": {"a": 6.116, "b": 10.245, "c": 15.305}, "sites": [["Sr", "8i", 0, 0, 0.3625], ["Au", "4a", 0, 0, 0], ["Au", "8e", 0.25, 0.25, 0], ["Au", "8f", 0.25, 0.25, 0.25], ["Ga", "16m", 0, 0.1552, 0.1303]], "relaxed_in": "r²SCAN", "starting_structure": "a guess, made by putting other elements into a known structure and scaling its cell"}, "values": {"sites": {"Au1": {"isomer_shift_mm_per_s": null, "quadrupole_splitting_mm_per_s": -1.58, "Vzz_1e21_V_per_m2": -13.6, "asymmetry": 0.77, "Vzz_axis": "along c"}, "Au2": {"isomer_shift_mm_per_s": null, "quadrupole_splitting_mm_per_s": -0.9, "Vzz_1e21_V_per_m2": -7.83, "asymmetry": 0.71, "Vzz_axis": "at 48° to its shortest bond (to Ga)"}, "Au3": {"isomer_shift_mm_per_s": null, "quadrupole_splitting_mm_per_s": 1.11, "Vzz_1e21_V_per_m2": 10.0, "asymmetry": 0.52, "Vzz_axis": "along b"}}}, "ground_state": {"method": "r²SCAN", "program": "dft", "energy_above_hull_meV_per_atom": 89, "magnetic_order": "none"}, "notes_on_the_results": {"notes": ["The parameters are for atoms at rest. Velocities are for the γ ray of 77.3 keV. The splitting has the sign of eQVzz, for the ground level's tabulated quadrupole moment Q of +547 mb (Stone, IAEA, INDC(NDS)-0833, 2021). A site's number counts its element's sites in the structure's order.", "At Au1 the isomer shift comes out as +2.68 mm/s.", "At Au1, a coarser mesh of k-points changes the quadrupole splitting by 0.10 mm/s.", "At Au2 the isomer shift comes out as +2.54 mm/s.", "At Au3 the isomer shift comes out as +3.78 mm/s.", "At Au3, a coarser mesh of k-points changes the quadrupole splitting by 0.14 mm/s.", "By Löwdin's projections in the DFT code, Au1's d orbitals hold 9.60 electrons, and dxy + dx²−y² − (dxz + dyz)/2 − dz² is +0.08, with z along the axis of Vzz; Au2's d orbitals hold 9.64 electrons, and dxy + dx²−y² − (dxz + dyz)/2 − dz² is +0.04, with z along the axis of Vzz; Au3's d orbitals hold 9.60 electrons, and dxy + dx²−y² − (dxz + dyz)/2 − dz² is −0.03, with z along the axis of Vzz. These counts move charge from anions to cations, so they compare only between sites with like neighbours, and to about 0.03 electron. A positive imbalance makes Vzz more positive, but uneven p orbitals, which aren't counted, often outweigh it.", "The isomer shift is against a source in Pt, from the density at the nucleus by a straight line that is fitted to the measured shifts of 12 sites. It misses those by nearly a fifth of their range, so the shift isn't given as a value."]}, "run_times": {"this_property": ["r²SCAN single point with electric field gradients (11 atoms, 1,024 k-points): 52 s on 4 vCPUs (Intel Xeon).", "r²SCAN single point with electric field gradients on a coarser k-mesh as a check (11 atoms, 384 k-points): 34 s on 4 vCPUs (Intel Xeon).", "r²SCAN single point (11 atoms, 384 k-points): 80 s on 4 vCPUs (Intel Xeon).", "Together these used 11 vCPU-minutes."]}}